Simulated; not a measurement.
{"formula": "Co5Ga", "space_group": "C2/m", "property": "magnetic ground state among collinear orders", "method": {"name": "r²SCAN", "program": "dft", "known_error": "On metals of V to Ni other than oxides and halides in our tests, it told rightly whether a magnet has a net moment or is an antiferromagnet in 82 of 96, made strong magnets' net moments 14% too large on average, and gave moments to 13 of 22 that have no magnetic order. Its competing phases and elements may have used one too. Put on one zero, their energies agreed within 0.13 meV per atom in nine of ten, but about one magnetic run in fifty ended in another state."}, "notes": ["The moments are spins alone, and a site's is that within a sphere whose radius is about 0.4 of its atom's shortest bond.", "A label such as Co1 counts that element's sites, in the structure's order.", "Moments that are too large can reverse the polarisation's sign, as they do in iron.", "r²SCAN puts the magnetic metals Cr, Fe and Co too low in energy beside many of their compounds, so one that has been made can seem unstable, most of all where that element is among its competing phases.", "In our tests r²SCAN made most magnetic metals' net moments too large, a few by over half. A weak moment can be several times too large, and even a large one may not be real."], "caution": "Some of these results are doubtful; see the notes after them.", "structure": {"cell": {"a": 7.977, "b": 3.56, "c": 5.037, "beta": 108.67}, "sites": [["Co", "2a", 0, 0, 0], ["Co", "4i", 0.3282, 0, 0.1588], ["Co", "4i", 0.3347, 0, 0.6718], ["Ga", "2c", 0, 0, 0.5]], "relaxed_in": "r²SCAN", "starting_structure": "a calculated one from the Alexandria database"}, "values": {"magnetic_order": "ferromagnetic", "kind_of_order_is_decided_in_this_method": true, "net_moment_μB_per_formula_unit": 8.52, "magnetisation_T": 1.46, "site_moments_μB": {"Co1": 1.78, "Co2": 1.86, "Co3": 1.77, "Ga": -0.05}, "spin_polarisation_at_fermi_level_percent": -58, "list_of_orders": [{"order": "parallel spins", "energy_meV_per_magnetic_atom": 0}, {"order": "spins opposed in none of the Co2–Co2 pairs at 2.45 Å, none of the Co2–Co3 pairs at 2.47 Å, all of the Co3–Co3 pairs at 2.55 Å and all of the Co2–Co3 pairs at 2.57 Å", "energy_meV_per_magnetic_atom": 75}, {"order": "spins opposed in none of the Co2–Co2 pairs at 2.45 Å, half of the Co2–Co3 pairs at 2.47 Å, none of the Co3–Co3 pairs at 2.55 Å and half of the Co2–Co3 pairs at 2.57 Å", "energy_meV_per_magnetic_atom": 150}, {"order": "spins opposed in all of the Co2–Co2 pairs at 2.45 Å, all of the Co2–Co3 pairs at 2.47 Å, none of the Co3–Co3 pairs at 2.55 Å and none of the Co2–Co3 pairs at 2.57 Å", "energy_meV_per_magnetic_atom": 182}]}, "ground_state": {"method": "r²SCAN", "program": "dft", "energy_above_hull_meV_per_atom": 41}, "notes_on_the_results": {"notes": ["By their coarse meshes of k-points, the list's energies can be several meV off.", "The polarisation is averaged over about 0.1 eV, and is negative since it favours the minority spin.", "This is the lowest state found from 26 collinear starts. The list's distances and energies, per Co, are from rougher runs with fewer k-points, on the structure relaxed from parallel spins. With the two compared states relaxed and with the full k-points, the best other state lies 61 meV per Co higher. The list leaves out further states, from +187 up."]}}